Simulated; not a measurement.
{"material": "amorphous SiO₂/largely crystalline HfO₂ with an oxide layer of 50% Al and 50% Mg, at 3.6×10¹⁴ cations/cm²", "family": "thinner and thicker dipole layers between amorphous silica and largely crystalline hafnia", "design": {"dopant": "Mg", "codopant": "Al", "share": 50, "cations": 4}, "added_cations_1e14_per_cm2": {"Al": 1.81, "Mg": 1.81}, "method": "Learned potentials made this structure. NEP89 quenched the two films, and PET-MAD relaxed them, and then, with every mass set to 25 u, melted the middle of the stack at 5000 K, held it at 3200 K for 4.5 ps, cooled it to 1400 K in 9 ps and then to 100 K, and relaxed it. r²SCAN at 500 eV (PAW, Γ point, dipole correction) then relaxed it for up to 12 steps, towards 0.12 eV/Å. Atoms tagged 0 stayed where the potentials put them, and those tagged 2 moved as one body. The undoped stacks' and crystalline oxides' values were calculated beforehand in the DFT code, with the same PAW files. A threshold shift is the vacuum step of a blank, which is the same stack with a layer of HfO₂, less this stack's. The blank's layer has as many cations as this one. What HSE06 adds to the blank is taken from a blank with eight. No cell was tested for whether bonds still join the silica to the hafnia.", "check_against_measurements": "At this dose the method failed its check. With La, Al and Y, mean shifts from the blank were 0.165 V off, where predicting no shift gives 0.166, though the three came out in the measured order. From the stack with no layer, which wasn't the check's zero, they were 0.05 V off. The measured values were interpolated or scaled from other doses, and the other elements and quantities are unchecked at this one. Measured with Al alone, in other stacks: +40 mV for each 10¹⁴/cm² (Suarez-Segovia et al., IEEE Electron Device Letters), and +0.12 V for 0.56 nm of its oxide (Zheng et al., IEEE Transactions on Electron Devices, 2022). Measured with Mg alone, in other stacks: −0.2 V (Ritzenthaler et al., ICICDT 2015) and −0.5 V (Sato et al., VLSI Symposium 2008), both at unknown doses.", "limits": "There is no silicon channel, gate metal or fixed charge, and the layer was put at the interface by hand. The potentials have no explicit long-range electrostatics. PET-MAD's energies favour large dipoles more than r²SCAN's do, so it probably exaggerates differences between layers. The slab's free faces can set its gap. The melt's height is fixed by an assumed volume for each oxide, which the added thickness mostly repeats.", "note": "This is one small glass. Its step scatters from glass to glass by 0.6 to 1.2 V, depending on the layer, so only the mean of many is a prediction. A state's shares are as the DFT code divides it among the atoms, and another division would give other shares.", "zero_of_the_shifts": "The blank only adds HfO₂ to HfO₂, which should shift nothing, yet its vacuum step lies 0.21 ± 0.05 V from that of the stack with no layer, for an unknown cause. So the zero of these shifts is unsure by about that much, and those from the blank were mostly more negative than the measured ones. This layer's mean shift is negative from the blank and positive from the stack with no layer, so the calculation doesn't show which way it moves a threshold.", "threshold_shift_of_all_cells_V": {"mean": -0.054, "standard_error": 0.075, "cells": 126, "mean_from_the_stack_with_no_layer": 0.156}, "r2SCAN": {"vacuum_step_hafnia_less_silica_eV": -1.701, "slab_gap_eV": 3.698, "highest_filled_state_shares": {"O": 0.95, "Si": 0.01, "Hf": 0.01, "Mg": 0.0, "Al": 0.03}, "lowest_empty_state_shares": {"O": 0.41, "Si": 0.01, "Hf": 0.57, "Mg": 0.0, "Al": 0.0}, "threshold_shift_V": 0.346, "largest_force_left_eV_per_angstrom": 0.067, "dopants": {"Al": {"effective_coordination_number": 4.06, "oxygen_bond_angstrom": 1.782, "share_of_its_oxygens_on_Si": 0.38, "share_of_its_oxygens_on_Hf": 0.5}, "Mg": {"effective_coordination_number": 3.64, "oxygen_bond_angstrom": 1.963, "share_of_its_oxygens_on_Si": 0.88, "share_of_its_oxygens_on_Hf": 0.25}}, "Si_O_Si_bridges": 40, "oxygens_on_one_Si": 16, "O_O_bonds": 0}, "structure_from_the_learned_potentials": {"cell_angstrom": [10.5, 10.5, 28.0], "elements": "O O O O O O Si Si O Si Si O Si Si O O O Si O O O O O Si O Si O O O O O O Si O O Si Si Si O Si O O O O Si O O O Si O O Si Si Si O Si O O O Si O Si O O O Si O O O Si O O O Hf O Hf O O Hf O O O O O Hf Hf O O O O O O Hf O Hf O O O O Hf O O O O O O Hf Hf Hf Hf O O Hf O O O Hf Hf O O O Hf O O O Hf Hf Hf O Hf O O O Hf Hf O O Hf O O O O O Hf Mg O O Mg O Al O O Al", "tags": "010010110101110000001111100001100101110110010101000011100010001111111111211221122212122212112112111122211112121122222122212122222121121112112111111111111", "positions_angstrom": [[6.141, 8.973, 7.687], [0.121, 2.561, 15.233], [9.391, 1.949, 9.447], [10.166, 5.298, 6.641], [0.942, 7.735, 10.271], [6.963, 2.756, 8.799], [8.328, 3.221, 9.57], [0.874, 1.085, 17.933], [1.742, 6.793, 5.869], [4.808, 8.705, 10.735], [8.683, 5.002, 7.247], [8.832, 0.292, 11.521], [0.381, 2.473, 13.676], [4.181, 10.099, 13.638], [5.403, 3.307, 6.841], [3.148, 7.397, 8.045], [1.824, 9.548, 8.37], [3.17, 6.574, 6.641], [3.683, 3.306, 8.819], [4.172, 9.455, 9.436], [6.451, 8.69, 10.711], [9.888, 3.47, 12.808], [7.934, 5.124, 13.394], [3.286, 3.615, 10.375], [4.364, 7.148, 10.609], [0.199, 6.823, 6.391], [8.494, 9.266, 6.963], [4.538, 7.1, 5.912], [6.724, 8.22, 5.391], [3.383, 2.277, 11.325], [10.398, 7.85, 14.854], [7.877, 6.436, 7.025], [0.592, 8.653, 8.957], [1.873, 4.312, 10.488], [10.077, 9.801, 9.44], [9.025, 0.414, 9.912], [10.422, 7.684, 11.524], [7.406, 7.502, 11.299], [7.638, 0.006, 9.201], [8.2, 3.698, 12.697], [6.682, 8.601, 15.124], [3.407, 5.007, 6.892], [8.854, 4.558, 8.82], [0.279, 6.436, 12.588], [5.357, 8.448, 6.33], [2.178, 6.323, 14.331], [4.016, 9.436, 6.672], [5.579, 0.444, 13.957], [8.147, 7.855, 6.181], [7.968, 3.675, 6.561], [6.979, 1.038, 6.854], [7.304, 10.127, 7.674], [3.246, 2.282, 12.94], [5.217, 5.794, 10.296], [7.505, 7.877, 12.876], [4.506, 4.257, 7.808], [0.11, 7.644, 7.793], [5.345, 5.358, 8.721], [0.087, 9.035, 12.359], [3.329, 9.028, 8.12], [9.567, 7.525, 5.413], [6.842, 2.643, 7.189], [8.048, 3.644, 11.084], [8.927, 10.223, 14.111], [4.398, 9.324, 12.191], [9.789, 10.378, 12.806], [4.482, 4.566, 11.013], [3.704, 8.989, 14.762], [6.708, 6.109, 10.872], [0.571, 6.488, 14.3], [1.835, 3.148, 13.27], [3.047, 0.746, 13.465], [10.286, 3.418, 22.607], [3.876, 6.91, 15.183], [8.004, 7.003, 16.483], [10.284, 10.108, 21.081], [5.035, 8.99, 20.794], [6.546, 4.97, 18.706], [4.903, 6.466, 18.466], [5.034, 6.268, 20.595], [5.035, 3.738, 20.785], [6.783, 3.418, 22.604], [3.456, 10.417, 18.911], [8.534, 8.993, 20.788], [5.222, 1.044, 18.514], [6.785, 4.856, 21.075], [10.287, 6.224, 22.546], [10.282, 0.974, 22.558], [4.821, 2.902, 17.94], [1.534, 8.988, 20.79], [10.214, 5.148, 18.877], [10.025, 2.05, 17.666], [1.534, 7.516, 22.178], [3.211, 7.656, 18.792], [3.176, 3.838, 17.438], [8.536, 3.743, 20.792], [6.709, 7.498, 18.608], [2.046, 2.196, 17.838], [10.294, 5.276, 15.017], [3.28, 9.217, 17.336], [5.042, 1.017, 20.597], [8.535, 6.27, 20.592], [3.282, 8.664, 22.609], [6.805, 10.213, 18.945], [10.13, 7.557, 18.11], [1.81, 7.823, 16.778], [7.313, 6.686, 14.515], [1.535, 2.269, 22.183], [8.376, 6.147, 18.31], [5.034, 7.517, 22.181], [8.362, 4.424, 17.088], [0.397, 1.033, 12.995], [10.287, 4.854, 21.075], [3.285, 6.221, 22.55], [1.539, 6.265, 20.592], [10.283, 8.665, 22.605], [3.285, 10.102, 21.08], [6.74, 8.851, 17.049], [6.784, 6.224, 22.549], [6.785, 8.666, 22.607], [8.536, 1.023, 20.597], [10.402, 8.808, 16.56], [1.537, 3.736, 20.788], [8.619, 9.827, 17.059], [3.286, 3.415, 22.606], [3.286, 4.854, 21.076], [8.534, 7.52, 22.177], [5.036, 2.27, 22.179], [3.287, 0.973, 22.55], [8.555, 0.797, 18.508], [1.531, 1.016, 20.6], [5.428, 6.277, 14.278], [1.471, 4.952, 17.05], [6.785, 10.108, 21.082], [10.235, 3.972, 16.587], [10.49, 0.049, 18.939], [7.375, 2.493, 13.316], [8.535, 2.27, 22.184], [1.328, 10.366, 16.869], [7.145, 2.148, 18.34], [6.789, 0.976, 22.558], [3.239, 5.045, 18.994], [6.33, 2.997, 15.824], [1.41, 6.497, 18.436], [0.892, 4.592, 12.001], [4.212, 5.438, 16.671], [8.961, 7.459, 10.837], [7.144, 9.765, 13.68], [5.117, 10.305, 16.955], [6.694, 3.577, 17.402], [4.803, 7.829, 16.885], [4.424, 2.964, 13.76], [5.949, 2.292, 14.312]]}, "structure_after_r2SCAN": {"cell_angstrom": [10.5, 10.5, 28.0], "elements": "O O O O O O Si Si O Si Si O Si Si O O O Si O O O O O Si O Si O O O O O O Si O O Si Si Si O Si O O O O Si O O O Si O O Si Si Si O Si O O O Si O Si O O O Si O O O Si O O O Hf O Hf O O Hf O O O O O Hf Hf O O O O O O Hf O Hf O O O O Hf O O O O O O Hf Hf Hf Hf O O Hf O O O Hf Hf O O O Hf O O O Hf Hf Hf O Hf O O O Hf Hf O O Hf O O O O O Hf Mg O O Mg O Al O O Al", "tags": "010010110101110000001111100001100101110110010101000011100010001111111111211221122212122212112112111122211112121122222122212122222121121112112111111111111", "positions_angstrom": [[6.141, 8.973, 7.687], [0.103, 2.428, 15.225], [9.391, 1.949, 9.447], [10.166, 5.298, 6.641], [0.922, 7.714, 10.264], [6.963, 2.756, 8.799], [8.327, 3.214, 9.556], [0.674, 0.916, 17.814], [1.742, 6.793, 5.869], [4.778, 8.657, 10.713], [8.683, 5.002, 7.247], [8.804, 0.249, 11.511], [0.312, 2.356, 13.66], [4.068, 9.992, 13.599], [5.403, 3.307, 6.841], [3.148, 7.397, 8.045], [1.824, 9.548, 8.37], [3.17, 6.574, 6.641], [3.683, 3.306, 8.819], [4.172, 9.455, 9.436], [6.416, 8.656, 10.686], [9.789, 3.333, 12.81], [7.786, 4.964, 13.388], [3.248, 3.588, 10.361], [4.326, 7.106, 10.586], [0.199, 6.823, 6.391], [8.494, 9.266, 6.963], [4.538, 7.1, 5.912], [6.724, 8.22, 5.391], [3.318, 2.216, 11.263], [10.132, 7.67, 14.786], [7.877, 6.436, 7.025], [0.592, 8.653, 8.957], [1.833, 4.28, 10.471], [10.077, 9.801, 9.44], [9.024, 0.41, 9.91], [10.35, 7.609, 11.472], [7.377, 7.463, 11.238], [7.638, 0.006, 9.201], [8.109, 3.563, 12.676], [6.473, 8.482, 14.998], [3.407, 5.007, 6.892], [8.854, 4.558, 8.82], [0.099, 6.312, 12.512], [5.357, 8.448, 6.33], [1.964, 6.211, 14.252], [4.016, 9.436, 6.672], [5.463, 0.333, 13.921], [8.147, 7.855, 6.181], [7.968, 3.675, 6.561], [6.979, 1.038, 6.854], [7.304, 10.127, 7.674], [3.152, 2.182, 12.869], [5.182, 5.753, 10.299], [7.508, 7.788, 12.82], [4.506, 4.257, 7.808], [0.11, 7.644, 7.793], [5.345, 5.358, 8.721], [-0.001, 8.925, 12.361], [3.329, 9.028, 8.12], [9.567, 7.525, 5.413], [6.842, 2.643, 7.189], [8.016, 3.617, 11.063], [8.851, 10.125, 14.107], [4.333, 9.235, 12.165], [9.72, 10.278, 12.8], [4.443, 4.527, 11.015], [3.525, 8.875, 14.689], [6.671, 6.062, 10.872], [0.351, 6.332, 14.231], [1.743, 3.043, 13.205], [2.948, 0.649, 13.392], [10.064, 3.184, 22.455], [3.71, 6.76, 15.035], [7.673, 6.792, 16.37], [10.062, 9.875, 20.929], [4.813, 8.756, 20.642], [6.328, 4.756, 18.594], [4.688, 6.264, 18.326], [4.812, 6.034, 20.443], [4.813, 3.505, 20.633], [6.56, 3.185, 22.452], [3.231, 10.224, 18.77], [8.312, 8.76, 20.636], [5.005, 0.863, 18.375], [6.562, 4.623, 20.923], [10.065, 5.991, 22.394], [10.06, 0.741, 22.406], [4.617, 2.714, 17.778], [1.311, 8.755, 20.638], [10.02, 4.926, 18.718], [9.808, 1.869, 17.579], [1.312, 7.282, 22.026], [3.005, 7.451, 18.652], [2.987, 3.662, 17.256], [8.313, 3.51, 20.64], [6.48, 7.298, 18.511], [1.827, 2.054, 17.751], [10.112, 5.109, 14.961], [3.068, 9.047, 17.192], [4.82, 0.784, 20.445], [8.312, 6.037, 20.44], [3.059, 8.431, 22.457], [6.575, 10.009, 18.799], [9.881, 7.341, 17.946], [1.564, 7.689, 16.681], [7.119, 6.565, 14.391], [1.312, 2.036, 22.031], [8.15, 5.965, 18.182], [4.812, 7.284, 22.029], [8.167, 4.243, 17.007], [0.346, 0.911, 13.0], [10.064, 4.621, 20.923], [3.063, 5.988, 22.398], [1.317, 6.032, 20.44], [10.061, 8.432, 22.453], [3.062, 9.869, 20.928], [6.504, 8.657, 16.935], [6.562, 5.991, 22.397], [6.563, 8.433, 22.455], [8.313, 0.79, 20.445], [10.196, 8.682, 16.455], [1.314, 3.503, 20.636], [8.382, 9.622, 16.938], [3.064, 3.182, 22.454], [3.063, 4.621, 20.924], [8.312, 7.287, 22.025], [4.814, 2.037, 22.027], [3.065, 0.74, 22.398], [8.335, 0.593, 18.364], [1.308, 0.783, 20.448], [5.229, 6.191, 14.057], [1.305, 4.813, 16.923], [6.563, 9.875, 20.93], [10.062, 3.821, 16.56], [10.281, -0.188, 18.764], [7.271, 2.33, 13.221], [8.313, 2.037, 22.032], [1.141, 10.241, 16.716], [6.929, 1.944, 18.224], [6.567, 0.742, 22.406], [3.055, 4.823, 18.84], [6.206, 2.828, 15.722], [1.197, 6.327, 18.298], [0.77, 4.476, 11.944], [4.033, 5.263, 16.502], [8.913, 7.442, 10.724], [7.064, 9.681, 13.64], [4.895, 10.14, 16.82], [6.511, 3.392, 17.302], [4.592, 7.648, 16.755], [4.317, 2.864, 13.702], [5.835, 2.155, 14.21]]}, "run_times": ["melt and quench of 2 cells with the learned potential PET-MAD, 64 runs (153 atoms): 1,910 to 5,342 s each on 4 vCPUs (AMD EPYC, Intel Xeon).", "r²SCAN relaxation, 128 runs (153 atoms): 105 to 599 s each on 16 vCPUs (AMD EPYC, Intel Xeon).", "HSE06 single point, 3 runs (153 atoms): 315 to 392 s each on 16 vCPUs (AMD EPYC)."]}